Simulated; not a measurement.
{"formula": "HgInTeI", "space_group": "P3m1", "property": "band gap", "method": {"name": "HSE06, without phonons or spin–orbit coupling, but for the values that name the coupling", "program": "dft", "known_error": "In our tests on 150 semiconductors to which it gave 1 to 4 eV, HSE06 missed the measured gap by 0.3 eV on average, and was up to about 1 eV too narrow in ionic ones."}, "notes": ["The change that spin–orbit coupling makes to the gap is from HSE06 made self-consistent with it.", "In our tests on 16 gaps under 4 eV, HSE06 with the coupling was 0.2 eV narrower than measured on average, and it can be 1 eV narrower in an ionic crystal."], "structure": {"cell": {"a": 4.311, "c": 9.062}, "sites": [["Hg", "1a", 0, 0, 0], ["In", "1a", 0, 0, 0.2934], ["Te", "1b", "1/3", "2/3", 0.4434], ["I", "1c", "2/3", "1/3", 0.8116]], "relaxed_in": "r²SCAN+rVV10", "starting_structure": "a calculated one from the Alexandria database"}, "values": {"band_gap_eV": 1.46, "gap_type": "direct", "valence_top_at": "A", "conduction_bottom_at": "A", "least_direct_gap_eV": 1.46, "band_gap_with_spin_orbit_eV": 1.29, "gap_type_with_spin_orbit": "indirect, but nearly direct", "least_direct_gap_with_spin_orbit_eV": 1.3}, "ground_state": {"method": "r²SCAN+rVV10", "program": "dft", "energy_above_hull_meV_per_atom": 23, "band_gap_eV": 1.15, "band_gap_with_spin_orbit_eV": 1.0, "magnetic_order": "none"}, "run_times": {"this_property": ["HSE06 single point with band energies, 2 runs (4 atoms): 24 s (36 k-points, bands at 3 k-points) and 56 s (144 k-points, bands at 4 k-points) on 16 vCPUs (Intel Xeon).", "HSE06+SOC single point with band energies (4 atoms, 36 k-points, bands at 3 k-points): 2.3 min on 16 vCPUs (Intel Xeon).", "Together these used 59 vCPU-minutes."]}}